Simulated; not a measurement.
{"title": "The binding of F–O pairs in Al", "host": {"structure": "face-centred cubic", "space_group": "Fm-3m (225)", "sites_in_the_supercell": 108, "its_shortest_side_Å": 12.0}, "method": "Plane-wave PAW DFT in VASP 6.6.1, at 0 K and with no zero-point energy, in one periodic supercell of the ideal crystal. The learned potential PET-MAD proposed starts, and r²SCAN relaxed them. PBEsol and RPBE are single points on those structures, scaled to each one's own volume, and might themselves prefer others. r²SCAN is corrected to a denser k-mesh, on which the other two ran self-consistently. All three share r²SCAN's correction for elastic images. Relaxations were at a fixed lattice, at 420 eV on a 2×2×2 shifted mesh. The pairs' began shaken, and any symmetry that they nearly ended with was then made exact. The guests' values are from final single points at 500 eV, on a 4×4×4 shifted mesh in r²SCAN, with Gaussian smearing of 0.2 eV extrapolated to none. The denser mesh is 6×6×6 shifted, with r²SCAN's density held, so VASP warns of its stress and forces, which aren't used. For the binding at 2.67 and 3.21 Å, the pair and its lone guests were relaxed further, on forces corrected to those final settings, wherever that lowered them. The lone guests are shown after that, and the other pairs' values count from them as they were before it. The potential relaxed 56 placings of the pair, and r²SCAN 5 of those: the nearest few, and the potential's lowest. So a lower form, or a bound one further apart, can have been missed. Of the forms that the potential's lowest led to, 1 lay over 0.12 eV above r²SCAN's lowest at the relaxations' settings, and went no further. Sites are compared without the correction for images, with a replaced atom going to the bulk. No run with a guest had spin.", "definitions": "A binding energy is the total energy of the two lone guests' cells, less that of the pair's cell and the perfect one, so it's positive where they attract. It's corrected for each cell's elastic energy with its periodic images, by point dipoles in an anisotropic continuum, from r²SCAN's stresses and stiffness in all three methods. Each guest is on the site that r²SCAN found lowest for it alone, of those listed as tried, and may shift in a pair. Only the lowest place of each sort is given, and another, such as a second kind of void, can lie within 0.03 eV. The host lacks only the atoms that the guests replace. No further vacancy, antisite or third guest takes part, and nothing precipitates, though any of those may lie far lower. Spins are collinear, with no spin–orbit coupling. A relaxation volume is that by which the free crystal would swell, and a moment is that in the atom's own sphere. A guest's neighbours are the host's atoms up to 0.35 Å beyond its nearest. A lone guest's offset of under 0.1 Å from its site may only be left from a shaken start.", "lab_check": "Pairs of a substitutional and an interstitial guest missed our mark against measurements. For O with Ti, V and Ta in Nb, r²SCAN binds too weakly by 0.19, 0.14 and 0.24 eV (27, 25 and 80%), so its mean error is 37% of their mean binding, where the mark was 30%. The signs and the order are right. Those measurements (Lauf and Altstetter, Acta Metall. 27, 1979) rest on a model of trapping in alloys of a few per cent. No other host, and no interstitial but O, was checked.", "known_errors": "The cell's size is probably the largest error. Going from 108 to 256 atoms moved r²SCAN's binding energy of the closest pair by 0.004 eV (2%) for Al–Al in Cu and 0.005 (10%) for Cu–Cu in Al, but by 0.08 (48%) for Ti–O in Al, whose greatest fell by 0.06 (60%). So one of under about 0.1 eV may be the cell's, even where the methods agree. Relaxing at the coarser settings can leave 0.02 eV, which is 20% of a weak binding of 0.1 eV. In five cases, denser meshes moved r²SCAN's by up to 0.024 eV (at most 14% of a case's largest), and the other two methods', with the shared correction, by up to 0.04 (at most 42%). In two, a higher cutoff with harder datasets moved them by up to 0.008 eV (5%). Those tests moved a lone guest's relaxation volume by up to 1.3 Å³ (20%). A harder search with the same potential, from another seed, found no lower pair in 6 of 6 cases. All these tests were in Al or Cu, but for one of the self-consistent mesh in Mo. Halving the smearing moves a binding energy by 0.005 eV on average (5% of a weak one), and by up to 0.025. No second code has repeated these values.", "host's_volume_per_atom_Å³": {"r²SCAN": 15.85, "PBEsol": 16.19, "RPBE": 16.76}, "lone_guests_in_r²SCAN": {"F": {"site": "off-centre in a vacancy of Al", "other_sites_tried_eV_above_it": {"between the sites": 0.28}, "neighbours_Å": "3 Al at 1.94", "off_its_site_Å": 1.54, "Bader_charge": -1.05, "relaxation_volume_Å³": 2.4, "principal_elastic_dipoles_eV": [-1.6, 2.8, 2.9]}, "O": {"site": "between the sites", "other_sites_tried_eV_above_it": {"off-centre in a vacancy of Al": 0.64}, "neighbours_Å": "4 Al at 1.86", "Bader_charge": -1.86, "relaxation_volume_Å³": 8.7, "principal_elastic_dipoles_eV": [5.0, 5.0, 5.0]}}, "pairs": [{"distance_Å": 2.33, "binding_energy_eV": {"r²SCAN": 0.353, "PBEsol": 0.292, "RPBE": 0.273}, "of_which_the_corrections_eV": {"for_images": 0.004, "r²SCAN's_to_the_densest_mesh": 0.021}, "r²SCAN": {"shared_neighbours": 2, "host's_largest_move_Å": 0.18, "F": {"neighbours_Å": "1 Al at 1.89, 2 Al at 2.01", "off_its_site_Å": 1.41, "Bader_charge": -1.02}, "O": {"neighbours_Å": "2 Al at 1.86, 2 Al at 1.88", "Bader_charge": -1.83}}}, {"distance_Å": 2.66, "binding_energy_eV": {"r²SCAN": 0.268, "PBEsol": 0.208, "RPBE": 0.216}, "of_which_the_corrections_eV": {"for_images": 0.011, "r²SCAN's_to_the_densest_mesh": 0.042}, "r²SCAN": {"shared_neighbours": 1, "host's_largest_move_Å": 0.35, "F": {"neighbours_Å": "1 Al at 1.88, 2 Al at 1.96", "off_its_site_Å": 1.74, "Bader_charge": -1.03}, "O": {"neighbours_Å": "1 Al at 1.85, 2 Al at 1.88, 1 Al at 1.91", "Bader_charge": -1.85}}}, {"distance_Å": 2.67, "binding_energy_eV": {"r²SCAN": 0.278, "PBEsol": 0.189, "RPBE": 0.251}, "of_which_the_corrections_eV": {"for_images": 0.003, "r²SCAN's_to_the_densest_mesh": 0.053}, "r²SCAN": {"shared_neighbours": 0, "host's_largest_move_Å": 0.17, "F": {"neighbours_Å": "3 Al at 1.94", "off_its_site_Å": 1.57, "Bader_charge": -1.04}, "O": {"neighbours_Å": "3 Al at 1.80", "Bader_charge": -1.75}}}, {"distance_Å": 3.21, "binding_energy_eV": {"r²SCAN": 0.222, "PBEsol": 0.15, "RPBE": 0.225}, "of_which_the_corrections_eV": {"for_images": 0.006, "r²SCAN's_to_the_densest_mesh": 0.068}, "r²SCAN": {"shared_neighbours": 0, "host's_largest_move_Å": 0.15, "F": {"neighbours_Å": "3 Al at 1.94", "off_its_site_Å": 1.5, "Bader_charge": -1.04}, "O": {"neighbours_Å": "3 Al at 1.79", "Bader_charge": -1.76}}}], "greatest_binding_energy_of_these_eV": {"r²SCAN": 0.353, "PBEsol": 0.292, "RPBE": 0.273}, "the_methods'_agreement": {"the_closest_form": "attracts in r²SCAN, PBEsol and RPBE", "each_method's_lowest_form": "attracts in r²SCAN, PBEsol and RPBE", "methods_that_prefer_another_form_than_r²SCAN's_by_over_0.02_eV": "none"}, "pairing_constant": {"about": "The number of pairs over the product of the lone guests' numbers, all three counted per host atom, in a dilute solution at equilibrium. It's summed over the listed forms that bind, each by its number of orientations, and has no vibrational or magnetic entropy, so it's good only to an order of magnitude at best. It's less sure where a lone guest rattles on its site, as F does in Cu, whose 24 orientations could as well count as one. The guests may not move fast enough to reach it.", "log10_at_100_°C": {"r²SCAN": 5.0, "PBEsol": 4.2, "RPBE": 4.1}, "log10_at_400_°C": {"r²SCAN": 3.0, "PBEsol": 2.5, "RPBE": 2.6}}, "atoms_near_r²SCAN's_lowest_pair_Å": "F 0.00 0.00 0.00; O 2.33 -0.12 -0.12; Al 3.38 -1.20 -1.20; Al 3.39 0.96 0.96; Al 1.27 -1.19 1.01; Al 1.27 1.01 -1.19; Al -0.82 -1.21 -1.21; Al -2.73 -1.14 0.87; Al -2.73 0.87 -1.14; Al -0.71 -1.13 2.91; Al -0.71 2.91 -1.13; Al 5.32 -1.12 0.87; Al 5.32 0.87 -1.12; Al 1.31 2.92 0.87; Al 1.31 0.87 2.92; Al -0.71 -3.13 0.87; Al -0.71 0.87 -3.13; Al 3.30 -3.15 0.87; Al 3.30 0.87 -3.15; Al 1.28 -1.11 -3.13; Al 1.28 -3.13 -1.11; Al 3.32 -1.13 2.91; Al 3.32 2.91 -1.13", "doubts": ["Some of these results are doubtful; see the notes after them."], "notes_on_the_results": {"doubts": ["Alone, F is in effect an interstitial bound to a vacancy, so part of a binding may be to the vacancy.", "r²SCAN's binding energy is still +0.22 eV in the farthest form, so further shells, and the guests' periodic images, may matter too."]}, "run_times": ["a reference's energy against its size, by r²SCAN in VASP (1 atoms): 53 s on 32 vCPUs (AMD EPYC).", "a reference's energy against its size, by PBEsol in VASP (1 atoms): 31 s on 32 vCPUs (AMD EPYC).", "a reference's energy against its size, by RPBE in VASP (1 atoms): 35 s on 32 vCPUs (AMD EPYC).", "a relaxation by r²SCAN at the quick settings, in VASP, 20 runs (108 to 109 atoms): 159 to 1,657 s each on 32 vCPUs (AMD EPYC, Intel Xeon).", "the strained host, for its stiffness, by r²SCAN in VASP, 6 runs (1 atoms): 191 to 357 s each on 32 vCPUs (AMD EPYC).", "tests of the perfect cell for a distortion and a moment, by r²SCAN in VASP (108 atoms): 1,274 s on 32 vCPUs (AMD EPYC).", "a single point by r²SCAN at the final settings, and on a denser mesh with its density held, in VASP, 13 runs (108 to 109 atoms): 702 to 5,140 s each on 32 vCPUs (AMD EPYC, Intel Xeon).", "a search with the learned potential PET-MAD, 9 runs: 48 to 276 s each on 8 vCPUs (AMD EPYC, Intel Xeon).", "a single point by PBEsol at the final settings, in VASP, 9 runs (108 to 109 atoms): 220 to 3,155 s each on 32 vCPUs (AMD EPYC, Intel Xeon).", "a single point by RPBE at the final settings, in VASP, 9 runs (108 to 109 atoms): 363 to 2,634 s each on 32 vCPUs (AMD EPYC, Intel Xeon)."]}